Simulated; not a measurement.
{"formula": "Tl3PS4", "space_group": "Pnma", "property": "the gap in a hybrid made for molecules, with unscreened exchange at long range", "method": {"name": "a long-range corrected hybrid, starting from the crystal as relaxed in r²SCAN+rVV10", "program": "dft", "settings": {"hybrid": "CAM-B3LYP"}, "run_in": "CAM-B3LYP", "as_run": ["The DFT code calculated the crystal as relaxed in r²SCAN+rVV10, with no atom moved, in CAM-B3LYP, which has 19% exact exchange at short range and 65% at long range, with parameters fitted to molecules."], "in_general": "CAM-B3LYP (Yanai et al., 2004) and LC-ωPBE (Vydrov and Scuseria, 2006) lack a crystal's screening. Spin–orbit coupling and zero-point motion are left out. Allowing for those, in our tests CAM-B3LYP's gaps were 1 to 3 eV too wide in semiconductors and main-group oxides, and LC-ωPBE's 4 to 5, reaching 5 and 7 with partly filled d shells. CAM-B3LYP was within about 1 eV in alkali halides and alkaline-earth fluorides. The DFT code gives the levels and the moments. Our own scripts find the band edges, taking levels between the k-mesh's points from a like hybrid of shorter range.", "caveats": ["Spin–orbit coupling, which is left out, may narrow this gap. In our tests on 202 insulators with thallium, pooled over methods from PBE and r²SCAN to hybrids and G₀W₀, it took 0.15 eV off the gap in the median, and up to 1.0."]}, "notes": ["The DFT code calculated the crystal as relaxed in r²SCAN+rVV10, with no atom moved, in CAM-B3LYP, which has 19% exact exchange at short range and 65% at long range, with parameters fitted to molecules."], "structure": {"cell": {"a": 8.758, "b": 10.754, "c": 8.992}, "sites": [["Tl", "4c", 0.1172, 0.25, 0.1114], ["Tl", "8d", 0.0571, 0.5474, 0.3029], ["P", "4c", 0.2222, 0.25, 0.5284], ["S", "4c", 0.0068, 0.25, 0.4396], ["S", "4c", 0.2003, 0.25, 0.7576], ["S", "8d", 0.161, 0.5939, 0.9659]], "relaxed_in": "r²SCAN+rVV10", "starting_structure": "a measured one from the Crystallography Open Database"}, "values": {"band_gap_by_CAM-B3LYP_in_eV": 5.24}, "notes_on_the_results": {"notes": ["Band gap (CAM-B3LYP): 5.24 eV, direct, at a point near k = (0, 0, 0.17). The valence bands are as high at Γ, to within 0.01 eV. The conduction bands are as low at the zone-boundary point k = (0.5, 0, 0), to within 0.01 eV. Spin–orbit coupling, which is left out, may narrow this gap. In our tests on 202 insulators with thallium, pooled over methods from PBE and r²SCAN to hybrids and G₀W₀, it took 0.15 eV off the gap in the median, and up to 1.0. r²SCAN+rVV10's own gap is 2.20 eV, and direct. Here k is in the reciprocal axes of the conventional cell."]}, "run_times": {"this_calculation": ["CAM-B3LYP single point (32 atoms, 8 k-points): 71 s on 32 vCPUs (AMD EPYC).", "The DFT code, double-range-separated hybrid single point with band energies (32 atoms, 8 k-points, bands at 7 k-points): 3.2 min on 32 vCPUs (AMD EPYC).", "Together these used 2.3 vCPU-hours."]}}